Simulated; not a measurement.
{"formula": "Rb7NbAs4", "space_group": "Pmn2_1", "property": "orbital make-up of the electronic states", "method": {"name": "r²SCAN+rVV10, with Löwdin's projections of the states", "program": "our DFT code", "known_error": "In our tests on 61 crystals, our DFT code and VASP agreed within 0.05 eV on a centre and 1 point on a share nine times in ten, but another choice of orbitals often changes a share by 10 to 60% of itself, and typically moves a centre by 0.1 eV, or by 0.3 for an early metal's d and 0.7 for a metal's p."}, "notes": ["Our DFT code projects the states on free atoms' orbitals, made orthogonal by Löwdin's method, and our own script averages over energy, so counts and shares are approximate.", "A shell's centre is the mean energy of the middle 80% of its filled states, over all its element's atoms, and its marks are the means around their 10% and 90% points. Its count includes its share of the bonds, so a formally empty shell has one too.", "Energies are from the valence-band top, and states are counted down to −17 eV. A shell may have gaps between its marks, so its centre is a mean and needn't be a level. Weight in a distant band can pull a mark far out, and the centre too.", "The shares of the highest filled and the lowest empty state are means over any states that are degenerate with them. Those within 0.3 eV can differ, since a flatter band nearby can outweigh that state.", "These states are calculated without spin–orbit coupling, which would split Rb 4p.", "The remaining notes are on the crystal's structure and ground state.", "The gap in r²SCAN+rVV10 is typically 20 to 30% too narrow, by our tests."], "caution": "Some of these results are doubtful; see the notes after them.", "values": {"filled_shells": {"Rb 4p": {"electrons_per_atom": 6.0, "centre_eV": -12.17, "lower_mark_eV": -12.7, "upper_mark_eV": -11.7}, "Nb 4d": {"electrons_per_atom": 4.0, "centre_eV": null, "lower_mark_eV": null, "upper_mark_eV": -1.4}, "As 4s": {"electrons_per_atom": 1.7, "centre_eV": -9.17, "lower_mark_eV": -9.7, "upper_mark_eV": -9.1}, "As 4p": {"electrons_per_atom": 4.4, "centre_eV": -1.11, "lower_mark_eV": -2.0, "upper_mark_eV": -0.2}}, "shares_within_0.3_eV_of_the_valence_band_top_percent": {"As 4p": 91, "the rest": 9}, "shares_within_0.3_eV_of_the_conduction_band_bottom_percent": {"Nb 4d": 36, "As 4p": 8, "As 4s": 7, "the rest": 49}, "shares_of_the_highest_filled_state_percent": {"As 4p": 94, "the rest": 5}, "shares_of_the_lowest_empty_state_percent": {"As 4s": 19, "As 4p": 6, "Nb 4d": 4, "the rest": 71}}, "structure": {"cell": {"a": 10.504, "b": 9.487, "c": 8.528}, "sites": [["Rb", "2a", 0, 0.0385, 0], ["Rb", "2a", 0, 0.3439, 0.2059], ["Rb", "2a", 0, 0.9107, 0.4694], ["Rb", "4b", 0.208, 0.5337, 0.4896], ["Rb", "4b", 0.2116, 0.1675, 0.6647], ["Nb", "2a", 0, 0.6787, 0.8676], ["As", "2a", 0, 0.423, 0.7921], ["As", "2a", 0, 0.6868, 0.1591], ["As", "4b", 0.199, 0.8068, 0.7747]], "relaxed_in": "r²SCAN+rVV10", "starting_structure": "a measured one from the Crystallography Open Database"}, "ground_state": {"method": "r²SCAN+rVV10", "program": "our DFT code", "energy_above_hull_meV_per_atom": 0, "magnetic_order": "none"}, "notes_on_the_results": {"notes": ["Part of Nb 4d lies far down, among the s bands, which pull its lower mark down to −5.2 eV, and can pull its centre too, which comes out at −1.67 eV, so neither is given as a value.", "The highest energy at which Rb 4p holds most of the states is −11.57 eV, and the next band begins 1.90 eV above that.", "The rest of the states lies in shells that aren't named, such as most elements' outer s, or in no orbital, as between the atoms. At the conduction-band bottom it is so large that the named shells are a poor description. Most metals' empty p shells aren't projected on, so their neighbours' counts and shares take in part of that weight."]}, "run_times": {"this_property": ["Our DFT code, r²SCAN+rVV10 single point with density of states (24 atoms, 3×3×3 k-mesh, 252-point k-mesh for the density of states): 3.2 min on 16 vCPUs (AMD EPYC)."]}}